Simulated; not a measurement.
{"formula": "Y2GaSi2", "space_group": "P4/mbm", "property": "relaxed structure and formation energy", "method": {"name": "r²SCAN", "program": "dft", "known_error": "On alloys and other crystals with few anions or none in our tests, it missed measured formation enthalpies by 0.05 eV per atom and volumes by 1.5% on average. Its competing phases and elements may have used any of our builds. Put on one zero, their energies agreed within 0.13 meV per atom in nine of ten, but about one magnetic run in fifty ended in another state."}, "notes": ["A learned potential took the relaxation's first steps, and DFT finished it. No distortion of lower symmetry was looked for, except any that an order of spins or orbitals brings, so the crystal may be unstable against one.", "The hull is built from a list of measured and predicted phases of these elements, in the same method. Most of those were relaxed by a learned potential and then loosely by DFT, which in a few left the potential's cell as it was.", "In our tests the cohesive energies of 22 transition metals missed by 0.4 eV per atom on average, and a compound carries its elements' errors in proportion.", "The states at the Fermi level are averaged over about 0.1 eV.", "The formation energy is relative to hcp Y (ferromagnetic in r²SCAN, unlike the real metal; the moments lower that metal by about 40 meV per Y atom), α-Ga and diamond Si."], "structure": {"cell": {"a": 6.971, "c": 4.229}, "sites": [["Y", "4g", 0.1801, 0.6801, 0], ["Ga", "2b", 0, 0, 0.5], ["Si", "4h", 0.3808, 0.8808, 0.5]], "relaxed_in": "r²SCAN", "before_relaxation": {"source": "a calculated one from the Alexandria database", "space_group": "P4/mbm", "cell": {"a": 7.022, "c": 4.211}, "sites": [["Y", "4g", 0.1799, 0.6799, 0], ["Ga", "2b", 0, 0, 0.5], ["Si", "4h", 0.3811, 0.8811, 0.5]]}}, "values": {"formation_energy_eV_per_atom": -0.734, "energy_above_hull_meV_per_atom": 66, "cohesive_energy_eV_per_atom": 4.82, "band_gap_eV": 0.0, "states_at_fermi_level_per_eV_per_atom": 0.34, "unenhanced_sommerfeld_coefficient_mJ_per_K2_per_mol_of_atoms": 0.8, "density_g_per_cm3": 4.91, "volume_Å3_per_atom": 20.55, "magnetic_order": "none", "dimensions_of_bonding": 3, "is_polar": false, "nearest_neighbours_Å": {"Si–Si": 2.35, "Ga–Si": 2.78, "Y–Si": 2.9}, "neighbours": {"Y": "6 Si (2 at 2.90 and 4 at 3.00 Å), 4 Ga at 3.32 Å and 5 Y (1 at 3.55 and 4 at 3.62 Å)", "Ga": "4 Si at 2.78 Å and 8 Y at 3.32 Å", "Si": "1 Si at 2.35 Å, 2 Ga at 2.78 Å and 6 Y (2 at 2.90 and 4 at 3.00 Å)"}, "lowest_mixture_of_other_formulas": [{"formula": "YGaSi", "space_group": "Imma", "share_of_atoms": 0.6, "formation_energy_eV_per_atom": -0.733, "structure_is_from": "Alexandria"}, {"formula": "YSi", "space_group": "Cmcm", "share_of_atoms": 0.4, "formation_energy_eV_per_atom": -0.9, "structure_is_from": "the Materials Project"}], "energy_above_that_mixture_meV_per_atom": 66}, "notes_on_the_results": {"notes": ["Another structure of this formula, one built by analogy with a form of Y₂AlSi₂, in space group Immm, lies 16 meV per atom below the crystal. That structure has a formation energy of −0.751 eV per atom and 20.4 Å³ per atom, and is listed with 5 atoms in its primitive cell. On its own mesh of k-points, that structure's gap is zero in r²SCAN.", "No lower state came from starting with parallel spins."]}, "run_times": {"relaxation_and_ground_state": ["The learned potential PET-MAD, first guess at the structure, which DFT may not use (10 atoms): 10 s on 4 vCPUs (Intel Xeon).", "r²SCAN single point, 5 runs (10 atoms): from 8 s (160 k-points, light settings) to 15 s (400 k-points) on 4 vCPUs, summing to 60 s.", "r²SCAN relaxation (10 atoms, 180 k-points, 6 steps): 16 s on 4 vCPUs (AMD EPYC).", "r²SCAN single point with band energies (10 atoms, 216 k-points, bands at 128 k-points): 8 s on 16 vCPUs (Intel Xeon).", "Together these used 7.9 vCPU-minutes."]}}